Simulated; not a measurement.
{"formula": "BaSr3Au3", "space_group": "Cmcm", "property": "plasma frequency and Fermi velocity", "method": {"name": "r²SCAN", "program": "The DFT code and BoltzTraP2 26.3.1", "known_error": "In our tests on 28 metals, its plasma frequencies missed the measured ones by 13% in the median and were mostly too high, most of all in the magnets Fe and FeSn, at 1.7 and 2.6 times the measured."}, "notes": ["BoltzTraP2 interpolated the bands from 488 irreducible k-points. The sums over the Fermi surface are at 300 K, without spin–orbit coupling. The plasma frequency is Drude's, unscreened. All electrons are taken to have one mean free path λ, which isn't calculated. Correlations that make electrons heavier are left out."], "structure": {"cell": {"a": 12.882, "b": 12.805, "c": 6.353}, "sites": [["Ba", "4c", 0, 0.1289, 0.25], ["Sr", "4c", 0, 0.618, 0.25], ["Sr", "8g", 0.2437, 0.3705, 0.25], ["Au", "4c", 0, 0.376, 0.25], ["Au", "8g", 0.2488, 0.6197, 0.25]], "relaxed_in": "r²SCAN", "starting_structure": "a calculated one from the Alexandria database"}, "values": {"plasma_frequency_eV": 2.23, "rms_fermi_velocity_1e5_m_per_s": 3.09, "resistivity_times_mean_free_path_1e-16_ohm_m2": 33.2, "lowest_plasma_frequency_eV": 1.87, "highest_plasma_frequency_eV": 2.74, "resistivity_times_mean_free_path_along_best_axis_1e-16_ohm_m2": 21.8, "resistivity_times_mean_free_path_along_worst_axis_1e-16_ohm_m2": 49.1}, "ground_state": {"method": "r²SCAN", "program": "dft", "energy_above_hull_meV_per_atom": 74, "magnetic_order": "none"}, "notes_on_the_results": {"notes": ["The plasma frequency is 2.74 eV along c, 1.98 along a and 1.87 along b, with a root mean square of 2.23. On their own k-mesh, these sums have 0.75 states per eV and atom at the Fermi level.", "The resistivity times λ is 21.8 × 10⁻¹⁶ Ω m² along c, 41.7 along a and 49.1 along b, with a harmonic mean of 33.2."]}, "run_times": {"this_property": ["r²SCAN single point with band energies, 7 runs (14 atoms, 90 k-points): from 17 s (bands at 33 k-points) to 54 s (bands at 320 k-points) on 16 vCPUs, summing to 3.8 min.", "BoltzTraP2, band interpolation and Boltzmann transport, 4 runs (14 atoms, 8 bands): from 3 s (33 irreducible k-points) to 5 s (488 irreducible k-points) on 4 vCPUs (AMD EPYC), summing to 14 s.", "Together these used 62 vCPU-minutes."]}}